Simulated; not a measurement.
{"material": "amorphous Zr₆₇Ni₂₆Al₇", "family": "amorphous metals", "design": {"base": "Zr", "second": "Al", "second_percent": 7, "third": "Ni", "third_percent": 26, "fourth": null, "fourth_percent": 0}, "nominal_atomic_percent": {"Al": 7.0, "Ni": 26.0, "Zr": 67.0}, "method": "One cell of this glass, which learned potentials quenched from the melt and DFT then relaxed. One cell's values scatter about the glass's. So fast a quench leaves more disorder than a real glass has, and the composition may really crystallise or unmix. VASP then calculated the cells in r²SCAN at one k-point, without spin. A cell counts as relaxed if no force is over 0.15 eV/Å. For the moduli, our DFT code relaxed the atoms of this cell further, to a tolerance of 0.01 eV/Å, in r²SCAN at one k-point, at VASP's volume and with spin treated as in VASP. No atom moved by more than 0.05 Å. Our DFT code then relaxed the atoms again under each of six strains, at ±1%. A cell gives no moduli if an atom then moves by over 0.15 Å. One k-point is coarse for a metal, so a finer mesh could move the moduli either way. The moduli are Voigt's averages, an upper bound. Neighbours are counted within the mean of their solid-angle shells, and their means are over the atoms. The mean bond length averages each kind of bond's median. The formation energy is from the elements' crystals and molecules, whose runs had their own cutoff and k-meshes, with no correction.", "check_against_measurements": {"summary": "Against measurements on amorphous metals, this method's mean error, and its root-mean-square error in a change, were: density 3% high and 9% (31 cases); Young's modulus 9% low and 17% (58 cases, and 2 with no value). Over amorphous materials of all sorts, they were 1% high and 2% for 50 bond lengths, and 1% high and 13% for 53 coordination numbers. No formation energy or thermal conductivity was compared. Magnetisations were compared almost only for alloys rich in Fe, Co and Ni. The spins start parallel, so a dilute alloy can keep a moment here and really be no ferromagnet, as Co₄₅Y₅₅ did, with 0.12 T. Moduli for which DFT relaxed the atoms under strain, as here, weren't compared with measurements. In those that were, a learned potential proposed how the atoms shift, which relaxes them less fully, and so gives stiffer values. So this record's method is probably further below measured moduli, on average, than that comparison shows.", "properties": {"density": {"bar": "missed, with an error in a change of 9%, against a bar of 5.5% and 80% for predicting no change", "least_change_taken_as_resolved": "10%"}, "Young's modulus": {"bar": "unchecked", "least_change_taken_as_resolved": "22%"}}}, "atoms_in_the_cell": {"Al": 8, "Ni": 26, "Zr": 68}, "density_g_per_cm3": 6.722, "youngs_modulus_gpa": 71.446, "mean_coordination": 12.412, "mean_bond_length_angstrom": 3.021, "formation_energy_ev_per_atom": -0.209, "bulk_modulus_gpa": 110.137, "shear_modulus_gpa": 25.665, "failures": [], "structure_from_the_learned_potential": {"cubic_cell_side_angstrom": 12.526, "positions_angstrom": {"Al": [[4.911, 1.524, 10.018], [2.267, 8.61, 11.378], [6.252, 8.63, 10.866], [12.115, 8.119, 11.57], [3.017, 6.009, 8.487], [8.878, 0.021, 12.374], [1.181, 7.372, 3.763], [4.688, 11.552, 7.74]], "Ni": [[7.256, 5.253, 0.831], [0.459, 5.121, 8.704], [6.641, 9.865, 2.941], [11.441, 2.236, 5.303], [1.708, 11.445, 12.423], [1.057, 2.628, 11.786], [10.824, 9.258, 9.952], [1.038, 5.492, 1.786], [9.491, 3.784, 4.521], [8.803, 10.384, 10.913], [8.308, 6.169, 4.72], [10.781, 7.563, 7.37], [2.879, 11.602, 2.329], [4.754, 5.305, 1.455], [4.114, 10.036, 5.954], [11.616, 0.269, 7.863], [0.326, 8.311, 6.086], [3.109, 1.562, 2.986], [10.028, 2.083, 12.19], [11.116, 5.911, 12.074], [8.951, 4.226, 8.844], [4.444, 6.812, 3.539], [5.509, 6.945, 8.521], [1.038, 2.536, 2.059], [0.808, 0.249, 6.019], [3.023, 4.017, 6.884]], "Zr": [[6.002, 0.548, 12.431], [9.093, 4.4, 11.745], [1.158, 10.231, 4.774], [10.369, 12.365, 10.002], [1.122, 5.815, 11.146], [12.195, 4.486, 3.774], [7.901, 1.566, 4.528], [1.012, 0.766, 9.725], [8.648, 8.783, 8.995], [6.495, 1.184, 7.445], [10.669, 10.267, 0.349], [9.689, 1.902, 7.458], [0.591, 0.072, 2.96], [0.39, 2.638, 7.472], [2.736, 4.075, 0.524], [2.923, 0.997, 0.335], [1.153, 9.625, 1.489], [4.273, 10.102, 0.24], [6.366, 7.946, 4.641], [8.834, 8.353, 2.586], [9.444, 5.208, 2.338], [0.798, 7.964, 8.655], [10.668, 4.666, 6.753], [8.931, 9.389, 5.645], [10.648, 6.281, 9.584], [6.056, 7.536, 1.193], [3.99, 9.489, 3.333], [7.894, 2.043, 10.168], [4.982, 2.598, 5.248], [2.56, 3.449, 9.866], [7.26, 5.968, 10.083], [5.067, 2.697, 2.131], [3.042, 7.868, 6.067], [7.971, 2.347, 1.411], [11.856, 3.822, 0.665], [6.264, 9.267, 7.395], [2.905, 7.161, 1.293], [8.802, 11.81, 2.725], [6.548, 4.861, 3.477], [10.721, 12.289, 5.287], [2.99, 4.833, 3.707], [3.876, 8.893, 9.077], [3.378, 11.583, 10.305], [11.612, 7.25, 1.678], [5.522, 12.362, 2.628], [11.244, 9.946, 3.366], [8.519, 11.568, 7.589], [12.102, 0.589, 0.052], [7.367, 10.25, 0.536], [8.985, 7.629, 12.093], [5.422, 3.977, 8.668], [3.449, 12.348, 4.962], [11.41, 3.101, 10.028], [6.612, 11.448, 10.025], [10.589, 1.93, 2.804], [0.358, 10.598, 10.393], [6.518, 11.324, 5.131], [1.699, 2.427, 4.883], [3.266, 1.55, 7.602], [7.577, 3.902, 6.447], [10.809, 7.059, 4.811], [8.15, 6.626, 7.152], [5.018, 5.641, 6.24], [5.793, 3.693, 11.869], [11.4, 10.187, 7.453], [1.019, 5.645, 6.266], [4.313, 6.293, 11.149], [1.911, 10.926, 7.562]]}}, "structure_relaxed_by_dft": {"cubic_cell_side_angstrom": 12.521, "positions_angstrom": {"Al": [[4.955, 1.592, 10.083], [2.246, 8.651, 11.351], [6.278, 8.618, 10.937], [12.162, 8.091, 11.639], [3.064, 6.021, 8.475], [8.903, 0.032, 12.473], [1.281, 7.278, 3.754], [4.628, 11.517, 7.69]], "Ni": [[7.397, 5.344, 0.893], [0.293, 5.274, 8.636], [6.61, 9.843, 2.903], [11.449, 2.329, 5.263], [1.668, 11.443, 12.348], [1.113, 2.567, 11.761], [10.753, 9.215, 10.074], [0.873, 5.528, 1.624], [9.453, 3.784, 4.505], [8.706, 10.445, 10.925], [8.371, 6.189, 4.755], [10.878, 7.428, 7.38], [2.835, 11.58, 2.303], [4.746, 5.309, 1.488], [4.122, 10.028, 5.874], [11.609, 0.068, 7.935], [0.397, 8.207, 6.105], [3.143, 1.522, 2.994], [9.963, 2.102, 12.214], [11.229, 5.903, 12.293], [8.943, 4.23, 8.832], [4.376, 6.784, 3.57], [5.505, 6.968, 8.512], [1.149, 2.612, 2.037], [0.842, 0.241, 5.962], [3.074, 3.973, 6.882]], "Zr": [[6.048, 0.612, 12.495], [9.179, 4.426, 11.705], [1.022, 10.157, 4.68], [10.279, 12.333, 10.035], [1.088, 5.742, 11.066], [12.266, 4.509, 3.708], [7.897, 1.532, 4.576], [0.877, 0.791, 9.693], [8.582, 8.824, 9.042], [6.526, 1.138, 7.488], [10.695, 10.27, 0.267], [9.786, 1.865, 7.493], [0.597, 0.131, 2.935], [0.372, 2.554, 7.422], [2.809, 4.115, 0.414], [2.945, 1.008, 0.366], [1.118, 9.685, 1.488], [4.279, 10.091, 0.199], [6.331, 7.912, 4.645], [8.68, 8.155, 2.62], [9.609, 5.167, 2.309], [0.848, 7.967, 8.684], [10.734, 4.685, 6.75], [8.915, 9.361, 5.668], [10.612, 6.367, 9.688], [5.952, 7.509, 1.18], [3.96, 9.453, 3.269], [7.87, 2.113, 10.139], [5.0, 2.606, 5.309], [2.56, 3.45, 9.816], [7.257, 5.996, 10.057], [5.088, 2.695, 2.211], [3.048, 7.863, 6.082], [7.976, 2.428, 1.484], [11.877, 3.661, 0.611], [6.23, 9.213, 7.283], [2.808, 7.147, 1.241], [8.712, 11.947, 2.794], [6.608, 4.907, 3.445], [10.806, 12.319, 5.301], [2.998, 4.778, 3.604], [3.953, 8.934, 9.106], [3.317, 11.676, 10.284], [11.544, 7.459, 1.8], [5.469, 12.321, 2.612], [11.039, 10.184, 3.21], [8.526, 11.541, 7.574], [12.071, 0.538, 0.028], [7.416, 10.223, 0.574], [8.981, 7.592, 12.154], [5.473, 3.979, 8.654], [3.394, 12.312, 4.941], [11.445, 3.162, 9.951], [6.466, 11.408, 10.014], [10.585, 1.937, 2.853], [0.3, 10.578, 10.331], [6.519, 11.267, 5.108], [1.723, 2.44, 4.855], [3.283, 1.548, 7.641], [7.621, 3.858, 6.475], [10.838, 7.094, 4.821], [8.219, 6.591, 7.156], [5.023, 5.618, 6.231], [5.874, 3.773, 11.961], [11.353, 10.045, 7.472], [1.133, 5.509, 6.215], [4.233, 6.318, 11.107], [1.833, 10.925, 7.509]]}}, "run_times": ["tight r²SCAN relaxation in our DFT code, 6 runs (98 to 102 atoms): 45 to 213 s each on 16 vCPUs (AMD EPYC, Intel Xeon).", "r²SCAN relaxations in our DFT code at a strain of each sign, 36 runs (98 to 102 atoms): 78 to 356 s each on 16 vCPUs (AMD EPYC, Intel Xeon)."]}